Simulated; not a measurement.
{"formula": "Sc3CuIn3Si2", "space_group": "P-62m", "property": "orbital make-up of the electronic states", "method": {"name": "r²SCAN, with Löwdin's projections of the states", "program": "our DFT code", "known_error": "In our tests on 61 crystals, our DFT code and VASP agreed within 0.05 eV on a centre and 1 point on a share nine times in ten, but another choice of orbitals often changes a share by 10 to 60% of itself, and typically moves a centre by 0.1 eV, or by 0.3 for an early metal's d and 0.7 for a metal's p."}, "notes": ["Our DFT code projects the states on free atoms' orbitals, made orthogonal by Löwdin's method, and our own script averages over energy, so counts and shares are approximate.", "A shell's centre is the mean energy of the middle 80% of its filled states, over all its element's atoms, and its marks are the means around their 10% and 90% points. Its count includes its share of the bonds, so a formally empty shell has one too.", "Energies are from the Fermi level, and states are counted down to −12 eV, or −17 for Sc 3d, In 5s, In 5p and Si 3p. A shell may have gaps between its marks, so its centre is a mean and needn't be a level. Weight in a distant band can pull a mark far out, and the centre too.", "Densities of states are of both spins, and are converged to about 5%, except beside narrow peaks and in dips. Those at the Fermi level are averaged over about 0.1 eV, so beside a steep edge they take in its tail.", "The rest of the states lies in shells that aren't named, such as most elements' outer s, or in no orbital, as between the atoms. Most metals' empty p shells aren't projected on, so their neighbours' counts and shares take in part of that weight.", "The d shell of Sc is wide enough to take in part of the neighbours' states, so its weight in the filled states and at the Fermi level can be too high.", "These states are calculated without spin–orbit coupling, which would split In 5p."], "structure": {"cell": {"a": 7.065, "c": 3.989}, "sites": [["Sc", "3f", 0.4045, 0, 0], ["Cu", "1a", 0, 0, 0], ["In", "3g", 0.7485, 0, 0.5], ["Si", "2d", "1/3", "2/3", 0.5]], "relaxed_in": "r²SCAN", "starting_structure": "a calculated one from the Alexandria database"}, "values": {"filled_shells": {"Sc 3d": {"electrons_per_atom": 1.9, "centre_eV": -2.0, "lower_mark_eV": -6.0, "upper_mark_eV": -0.2}, "Cu 3d": {"electrons_per_atom": 9.7, "centre_eV": -3.81, "lower_mark_eV": -4.4, "upper_mark_eV": -3.1}, "In 5s": {"electrons_per_atom": 1.1, "centre_eV": -6.64, "lower_mark_eV": -9.8, "upper_mark_eV": -1.8}, "In 5p": {"electrons_per_atom": 2.4, "centre_eV": -3.85, "lower_mark_eV": -8.5, "upper_mark_eV": -0.9}, "Si 3p": {"electrons_per_atom": 3.2, "centre_eV": -3.24, "lower_mark_eV": -6.6, "upper_mark_eV": -1.3}}, "states_at_the_fermi_level_per_eV_per_atom": 0.47, "mean_states_per_eV_per_atom_in_ranges_from_the_fermi_level": {"−1.5 to 0 eV": 0.37, "−0.3 to 0 eV": 0.56, "0 to 0.3 eV": 0.46, "0 to 1.5 eV": 0.65}, "shares_at_the_fermi_level_percent": {"Sc 3d": 60, "In 5p": 15, "Si 3p": 11, "In 5s": 4, "Cu 3d": 3, "the rest": 7}, "states_at_the_fermi_level_per_eV_per_atom_of_its_element": {"Sc 3d": 0.85, "Cu 3d": 0.14, "In 5s": 0.062, "In 5p": 0.21, "Si 3p": 0.23}}, "ground_state": {"method": "r²SCAN", "program": "our DFT code", "energy_above_hull_meV_per_atom": 138, "magnetic_order": "none"}, "notes_on_the_results": {"notes": ["Within 1.5 eV of the Fermi level the density of states, per eV and atom and averaged over about 0.1 eV, is highest (1.09) at the upper end of that range. Within 1.5 eV of the Fermi level it is lowest (0.17) at −1.00 eV."]}, "run_times": {"this_property": ["Our DFT code, r²SCAN single point with density of states (9 atoms, 324 k-points, 2,057-point k-mesh for the density of states): 14 s on 16 vCPUs (AMD EPYC)."]}}